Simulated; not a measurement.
{"formula": "ZnC6H2O4N2·2H2O", "space_group": "P-1", "property": "point defect", "of": {"defect": "N vacancy"}, "method": {"name": "DD-RSH-CAM supercell at one k-point, with the atoms held where r²SCAN+rVV10 left them after a search in PBEsol, and corrected for its size", "program": "VASP 6.6.1, with our DFT code for the band gap and the permittivities, and pydefect 0.10.1 for the correction", "known_error": "Seven anion vacancies' levels were 0.2 eV from measured ones on average."}, "notes": ["Charges from +3 to −1 were calculated, in a supercell of 84 atoms whose images lie 9.5 Å apart. There, at one mean-value k-point, away from Γ, VASP relaxed 15 defect structures with PBEsol, and then, with r²SCAN+rVV10, the best at each charge that the defect held. A relaxation stops, often at its first step in the second functional, once it is predicted to gain under 4 meV more in the first or 8 meV in the second, and that gain is counted. One that runs out of steps may have up to 50 meV left. The size correction (after Kumagai and Oba) uses a static permittivity of 3.8 to 5.8 by axis.", "Only the nearest neighbours are listed, so longer bonds may be left out.", "In our tests on nine oxides of Zn, Cd or main-group metals, DD-RSH-CAM's gap was always wider than the measured one, by 0.7 eV on average. So this gap may be too wide, and levels may lie nearer one edge or both than is given.", "The remaining notes are on the crystal's structure and ground state.", "The gap in r²SCAN+rVV10 is typically 20 to 30% too narrow, by our tests."], "caution": "Some of these results are doubtful; see the notes after them.", "values": {"host_band_gap_eV": 5.79, "stable_charges": [0, -1], "further_charges_may_be_stable": true, "transition_levels": [{"charges": "0/-1", "above_valence_band_eV": 3.93, "below_conduction_band_eV": 1.86}]}, "structure": {"cell": {"a": 4.973, "b": 6.392, "c": 7.007, "alpha": 100.38, "beta": 102.99, "gamma": 112.57}, "sites": [["Zn", "1a", 0, 0, 0], ["C", "2i", 0.0938, 0.8758, 0.3796], ["C", "2i", 0.1058, 0.8575, 0.576], ["C", "2i", 0.2151, 0.7454, 0.247], ["O", "2i", 0.1916, 0.7724, 0.0697], ["O", "2i", 0.3351, 0.6288, 0.3233], ["O", "2i", 0.4365, 0.287, 0.1323], ["N", "2i", 0.0132, 0.9832, 0.695], ["H", "2i", 0.1978, 0.7459, 0.6371], ["H", "2i", 0.4274, 0.436, 0.1912], ["H", "2i", 0.4182, 0.6934, 0.9452]], "relaxed_in": "r²SCAN+rVV10", "starting_structure": "a measured one from the Crystallography Open Database"}, "ground_state": {"method": "r²SCAN+rVV10", "program": "our DFT code", "energy_above_hull_meV_per_atom": 150, "magnetic_order": "none"}, "notes_on_the_results": {"notes": ["VASP then ran DD-RSH-CAM on three of the defect's structures and on the perfect cell, with the atoms held. Those are the states that were stable in r²SCAN or might become so, and the hybrid hasn't tested any other charge. The valence-band top is the perfect cell's highest level, moved by r²SCAN's step from its k-point to the true top, and the gap of 5.8 eV is DD-RSH-CAM's by our DFT code. DD-RSH-CAM's share of exact exchange falls from 100% at short range to 34% at long range, which is the inverse of the crystal's electronic permittivity, and is half way between at 0.3 Å.", "A charge of +1 isn't counted, since its last carriers may belong to the host, and stay near the defect only in so small a cell. But it may be a real state of the defect.", "As the Fermi level rises through the gap, the defect's charge seems to go from +1 to 0, then −1. (+1/0) isn't settled, and came out 1.00 eV above the valence-band top and 4.79 eV below the conduction-band bottom. (0/−1) lies 3.93 eV above the valence-band top and 1.86 eV below the conduction-band bottom.", "Counting from the valence-band top, the study from r²SCAN+rVV10's energies, in HSE06's gap of 3.6 eV, has (0/−1) at 2.33 eV. That puts (0/−1) 1.27 eV below HSE06's conduction-band bottom.", "At a charge of +1, one H atom nearby moves 1.2 Å towards the site, and then has 1 C at 1.08 Å, and two C have formed a bond of 1.37 Å. At a charge of 0, with one unpaired electron and 72% of the atoms' spin on two C and one N, one H atom nearby moves 1.2 Å towards the site, and then has 1 C at 1.08 Å, and two C have formed a bond of 1.38 Å. At a charge of −1, one H atom nearby moves 1.1 Å towards the site, and then has 1 C at 1.09 Å, and two C have formed a bond of 1.43 Å.", "At a charge of +1, DD-RSH-CAM leaves a force of 1.9 eV/Å, net of any in the perfect cell, on an atom, so that state might gain up to some tenths of an eV by relaxing.", "The remaining notes are on the crystal's structure and ground state.", "Its volume ends 6% smaller than in the measured structure from which it began. The calculation leaves out thermal and zero-point expansion."]}, "run_times": {"this_property": ["Our DFT code, r²SCAN DFPT permittivity and Born charges with their ground state (21 atoms, 96 k-points, further k-points of its own for the field's response): 17 s on 16 vCPUs (AMD EPYC).", "Our DFT code, RPA@r²SCAN dielectric matrix at one q-point with its ground state (21 atoms, 4 k-points, 799 empty bands, 150 eV screening cutoff): 21 s on 16 vCPUs (Intel Xeon).", "Our DFT code, DD-RSH-CAM single point (21 atoms, 60 k-points): 1.8 min on 16 vCPUs (Intel Xeon).", "Our DFT code, DD-RSH-CAM's screened stand-in single point with band energies (21 atoms, 60 k-points, bands at 3 k-points): 3.2 min on 16 vCPUs (Intel Xeon).", "Our DFT code, r²SCAN single point (21 atoms, 60 k-points): 9 s on 4 vCPUs (AMD EPYC).", "Our DFT code, r²SCAN single point (21 atoms, 240 k-points): 13 s on 16 vCPUs (AMD EPYC).", "Our DFT code, r²SCAN single point with band energies, 3 runs (21 atoms, 60 k-points): from 6 s (bands at 30 k-points) to 10 s (bands at 212 k-points) on 16 vCPUs (AMD EPYC), summing to 23 s.", "Our DFT code, HSE06 single point with band energies (21 atoms, 60 k-points, bands at 3 k-points): 54 s on 16 vCPUs (AMD EPYC).", "Our DFT code, r²SCAN single point with band energies (21 atoms, 108 k-points, bands at 4 k-points): 5 s on 16 vCPUs (AMD EPYC).", "Our DFT code, r²SCAN DFPT Γ-point phonons, permittivity and Born charges with their ground state (21 atoms, 96 k-points, further k-points of its own for the field's response): 80 s on 16 vCPUs (Intel Xeon).", "pydefect, finite-size charge corrections, 16 runs: 2 to 4 s each on 4 vCPUs (AMD EPYC), summing to 44 s.", "Its runs, timed or not, include those on the perfect crystal, and the semilocal search for the defect's structures."]}}